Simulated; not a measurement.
{"formula": "WFe4Pt5", "space_group": "P4/mmm", "property": "pair of antisites", "of": {"defect": "Fe and W on each other's sites", "charge": 0}, "method": {"name": "r²SCAN supercell, relaxed in a fixed cell", "program": "dft", "known_error": "It wasn't checked against measurement; in our tests larger cells changed it by up to 0.52 eV, and may change it by more where the two atoms aren't neighbours or leave their sites."}, "notes": ["Two nearby atoms of unlike elements, from among Fe, Pt and W, were exchanged in an antiferromagnetic supercell of 180 atoms that repeats every 8.2 Å, and all atoms were relaxed in the fixed cell.", "An element's sites are numbered in the order in which the structure lists them.", "The values leave out spin–orbit coupling.", "The remaining notes are on the crystal's structure and ground state.", "r²SCAN puts the magnetic metals Cr, Fe and Co too low in energy beside many of their compounds, so one that has been made can seem unstable, most of all where that element is among its competing phases.", "r²SCAN can give a metal moments that are too large, or that the real one lacks, and can choose the wrong order."], "caution": "The crystal's structure or ground state is in some doubt; see the notes after the results.", "values": {"energy_to_exchange_two_nearby_atoms_eV": 0.38}, "structure": {"cell": {"a": 2.735, "c": 18.991}, "sites": [["W", "1a", 0, 0, 0], ["Fe", "2g", 0, 0, 0.2063], ["Fe", "2g", 0, 0, 0.402], ["Pt", "1d", 0.5, 0.5, 0.5], ["Pt", "2h", 0.5, 0.5, 0.1045], ["Pt", "2h", 0.5, 0.5, 0.304]], "relaxed_in": "r²SCAN", "starting_structure": "a calculated one from the Alexandria database"}, "ground_state": {"method": "r²SCAN", "program": "dft", "energy_above_hull_meV_per_atom": 11, "magnetic_order": "antiferromagnetic", "kind_of_order_is_decided_in_this_method": false}, "notes_on_the_results": {"notes": ["The cheapest pair is Fe2–W (7.64 Å), whose exchange takes 0.38 eV.", "The mean distance to the atoms that were nearest to each site goes from 2.70 to 2.71 Å with W on Fe2's site (4 Fe and 8 Pt) and from 2.76 to 2.76 Å with Fe on W's site (4 W and 8 Pt).", "The exchanged atoms' moments: W +0.7 μB, against +0.0 on its own site; Fe −3.2 μB, against −3.3 on its own site. Each is counted in a sphere whose size follows the atom's shortest bond, so part of a change can come from that. It has a net moment of 1.88 μB.", "A learned potential (PET-OMat) gave DFT its first guesses, and found no other low minimum by pushing the atoms around this pair, leaving aside any in which it goes back. Also relaxed: Fe1–W (3.92 Å), 0.09 eV higher; Fe1–Pt3 (2.68 Å), 0.49 eV higher; Fe2–Pt3 (2.68 Å), 0.51 eV higher; Fe2–Pt1 (2.68 Å), 0.52 eV higher; Fe1–Pt2 (2.73 Å), 0.60 eV higher; Fe1–Pt1 (5.90 Å), 0.71 eV higher; Fe2–Pt2 (5.97 Å), 0.79 eV higher; Pt2–W (2.77 Å), 1.08 eV higher. Part of that comparison is only on the relaxation's coarser k-points. A further pair was relaxed only with that potential, which puts Pt3–W (6.09 Å) higher, though it can misrank them.", "The remaining notes are on the crystal's structure and ground state.", "The magnetic order is undecided, since the lowest states are too close to rank with confidence."]}, "run_times": {"this_property": ["Choice of a supercell: 2 s on 16 vCPUs (AMD EPYC).", "The learned potential PET-OMat, relaxations of a supercell with an antisite pair (180 atoms, 10 defect positions): 53 s on 16 vCPUs (AMD EPYC).", "r²SCAN relaxation in a fixed cell, 4 runs (180 atoms, 16 k-points, spin-polarised, 4 steps): 9.5 to 11 min each on 16 vCPUs (Intel Xeon), summing to 41 min.", "r²SCAN relaxation in a fixed cell, 7 runs (180 atoms, 16 k-points, spin-polarised): from 8.8 min (5 steps) to 25 min (8 steps) on 32 vCPUs, summing to 2.1 h.", "r²SCAN single point, 27 runs (spin-polarised): from 26 s (20 atoms, 144 k-points) to 26 min (180 atoms, 16 k-points) on 16 vCPUs, summing to 6.1 h.", "r²SCAN single point, 4 runs (180 atoms, spin-polarised): from 9.2 min (64 k-points) to 21 min (16 k-points) on 32 vCPUs, summing to 65 min.", "Together these used 212 vCPU-hours.", "Its runs, timed or not, include those on the perfect crystal."]}}